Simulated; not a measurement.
{"formula": "BaRuZn3", "space_group": "Pm-3m", "property": "relaxed structure and formation energy", "method": {"name": "r²SCAN", "program": "dft", "known_error": "On alloys and other crystals with few anions or none in our tests, it missed measured formation enthalpies by 0.05 eV per atom and volumes by 1.5% on average. Its competing phases and elements may have used any of our builds. Put on one zero, their energies agreed within 0.13 meV per atom in nine of ten, but about one magnetic run in fifty ended in another state."}, "notes": ["A learned potential took the relaxation's first steps, and DFT finished it. No distortion of lower symmetry was looked for, except any that an order of spins or orbitals brings, so the crystal may be unstable against one.", "The hull is built from a list of measured and predicted phases of these elements, in the same method. Most of those were relaxed by a learned potential and then loosely by DFT, which in a few left the potential's cell as it was.", "In our tests the cohesive energies of 22 transition metals missed by 0.4 eV per atom on average, and a compound carries its elements' errors in proportion.", "The states at the Fermi level are averaged over about 0.1 eV.", "The formation energy is relative to bcc Ba, hcp Ru and hcp Zn."], "structure": {"cell": {"a": 4.865}, "sites": [["Ba", "1a", 0, 0, 0], ["Ru", "1b", 0.5, 0.5, 0.5], ["Zn", "3c", 0, 0.5, 0.5]], "relaxed_in": "r²SCAN", "before_relaxation": {"source": "a calculated one from the Alexandria database", "space_group": "Pm-3m", "cell": {"a": 4.924}, "sites": [["Ba", "1a", 0, 0, 0], ["Ru", "1b", 0.5, 0.5, 0.5], ["Zn", "3c", 0, 0.5, 0.5]]}}, "values": {"formation_energy_eV_per_atom": -0.168, "energy_above_hull_meV_per_atom": 27, "cohesive_energy_eV_per_atom": 2.72, "band_gap_eV": 0.0, "states_at_fermi_level_per_eV_per_atom": 0.35, "unenhanced_sommerfeld_coefficient_mJ_per_K2_per_mol_of_atoms": 0.83, "density_g_per_cm3": 6.27, "volume_Å3_per_atom": 23.03, "magnetic_order": "none", "dimensions_of_bonding": 3, "is_polar": false, "nearest_neighbours_Å": {"Ru–Zn": 2.43, "Ba–Zn": 3.44}, "neighbours": {"Ba": "12 Zn at 3.44 Å [cuboctahedron]", "Ru": "6 Zn at 2.43 Å [octahedron]", "Zn": "2 Ru at 2.43 Å (180° apart), 4 Ba at 3.44 Å and 8 Zn at 3.44 Å"}, "lowest_mixture_of_other_formulas": [{"formula": "BaZn5", "space_group": "Cmcm", "share_of_atoms": 0.514, "formation_energy_eV_per_atom": -0.26, "structure_is_from": "the Materials Project"}, {"formula": "Ba2Zn3", "space_group": "Immm", "share_of_atoms": 0.286, "formation_energy_eV_per_atom": -0.215, "structure_is_from": "Alexandria"}, {"formula": "Ru", "share_of_atoms": 0.2}], "energy_above_that_mixture_meV_per_atom": 27}, "notes_on_the_results": {"notes": ["Another structure of this formula, one built by analogy with a form of BaRhZn₃, in space group Imma, lies 22 meV per atom below the crystal. That structure has a formation energy of −0.190 eV per atom and 22.2 Å³ per atom, and is listed with 10 atoms in its primitive cell. On its own mesh of k-points, that structure's gap is zero in r²SCAN.", "No lower state came from starting with parallel or opposed spins."]}, "run_times": {"relaxation_and_ground_state": ["The learned potential PET-MAD, first guess at the structure, which DFT may not use (5 atoms): 14 s on 4 vCPUs (AMD EPYC).", "r²SCAN single point, 12 runs: from 3 s (5 atoms, 250 k-points, light settings) to 10 s (10 atoms, 216 k-points, spin-polarised, light settings) on 4 vCPUs, summing to 74 s.", "r²SCAN relaxation (5 atoms, 500 k-points, 4 steps): 5 s on 4 vCPUs (AMD EPYC).", "r²SCAN single point with band energies (5 atoms, 500 k-points, bands at 85 k-points): 19 s on 4 vCPUs (Intel Xeon).", "Together these used 7.5 vCPU-minutes."]}}